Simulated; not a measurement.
{"formula": "SrBiO2F", "space_group": "P2_1/m", "property": "elastic stiffness", "method": {"name": "r²SCAN, from the stresses under strains of about 1% with the atoms relaxed, at 0 K", "program": "dft", "known_error": "In our tests of r²SCAN on semiconductors and insulators without moments, the bulk modulus was typically 6% from the measured one (167 crystals), and the shear modulus 4%, mostly too high (57)."}, "notes": ["The constants are the independent ones, in Voigt's notation, with x along a and y in the plane of a and b.", "The first three moduli are a polycrystal's, as Hill's means of Reuss's and Voigt's bounds, and they give the sound speeds and the Debye temperature. The hydrostatic bulk modulus is a single crystal's, in the limit of zero pressure. The minimum conductivity is Cahill's estimate of what vibrations alone would carry in the same solid fully disordered, at high temperature, and isn't the crystal's.", "An elastically stable crystal can still have unstable vibrations.", "The values leave out spin–orbit coupling.", "The remaining notes are on the crystal's structure and ground state.", "With spin–orbit coupling a gap in r²SCAN is usually too narrow, so it needn't be nearer the real one than the gap without."], "caution": "Some of these results are doubtful; see the notes after them.", "structure": {"cell": {"a": 6.468, "b": 4.128, "c": 8.059, "beta": 118.51}, "sites": [["Sr", "2e", 0.2168, 0.25, 0.4605], ["Bi", "2e", 0.203, 0.25, 0.9613], ["O", "2e", 0.0338, 0.25, 0.672], ["O", "2e", 0.9486, 0.25, 0.0691], ["F", "2e", 0.5304, 0.25, 0.3745]], "relaxed_in": "r²SCAN", "starting_structure": "a calculated one from the Open Quantum Materials Database"}, "values": {"bulk_modulus_GPa": 42.9, "shear_modulus_GPa": 20.6, "young_modulus_GPa": 53.3, "poisson_ratio": 0.29, "elastically_stable": true, "elastic_constants_GPa": {"C11": 55.2, "C12": 37.7, "C13": 26.6, "C22": 106, "C23": 38.1, "C33": 81.3, "C44": 31.2, "C55": 13.5, "C66": 26.4, "C15": -5.9, "C25": -10.6, "C35": -17.8, "C46": -9.1}, "density_g_per_cm3": 6.1, "hydrostatic_bulk_modulus_GPa": 36.1, "bulk_modulus_bounds_GPa": [36.1, 49.7], "shear_modulus_bounds_GPa": [17.7, 23.5], "universal_anisotropy_index": 2.0, "bulk_over_shear_modulus": 2.08, "young_moduli_along_x_y_z_GPa": [39.2, 73.7, 49.1], "linear_compressibilities_along_x_y_z_per_TPa": [12.9, 2.94, 11.9], "longitudinal_sound_speed_km_per_s": 3.39, "transverse_sound_speed_km_per_s": 1.84, "mean_sound_speed_km_per_s": 2.05, "debye_temperature_K": 229, "minimum_lattice_thermal_conductivity_W_per_m_K": 0.55}, "ground_state": {"method": "r²SCAN", "program": "dft", "energy_above_hull_meV_per_atom": 43, "magnetic_order": "none"}, "notes_on_the_results": {"notes": ["The crystal is so anisotropic that its polycrystal's bulk modulus, and what follows from that, is only a rough guide.", "The remaining notes are on the crystal's structure and ground state.", "Without spin–orbit coupling, a wide gap in r²SCAN of an oxide of Bi is typically within about 10% of the measured edge of absorption."]}, "run_times": {"this_property": ["r²SCAN relaxation in a fixed cell for the elastic constants, 9 runs (10 atoms, 100 k-points): from 8 s (3 steps) to 15 s (6 steps) on 16 vCPUs (AMD EPYC), summing to 99 s."]}}